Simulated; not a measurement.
{"formula": "Ba3Ge4", "space_group": "P4_2/mnm", "property": "electric field gradients and quadrupole couplings", "method": {"name": "r²SCAN", "program": "dft", "known_error": "In our tests on 74 crystals, 83 quadrupole couplings of various elements lay typically 10% from the measured ones, and within 25% four times in five, though small ones can be far off."}, "notes": ["The gradients are for atoms at rest. Vzz is the tensor's principal value of largest size. A coupling is the size of eQVzz/h, for the isotope's tabulated quadrupole moment Q (Stone, IAEA, INDC(NDS)-0833, 2021). A site's number counts its element's sites in the structure's order."], "caution": "Some of these results are doubtful; see the notes after them.", "values": {"sites": {"Ba1": {"Vzz_1e21_V_per_m2": 0.81, "asymmetry": 0.0, "Vzz_axis": "along c", "isotope": "137Ba", "quadrupole_coupling_size_MHz": 4.64, "highest_NQR_line_MHz": 2.32}, "Ba2": {"Vzz_1e21_V_per_m2": -7.26, "asymmetry": 0.88, "Vzz_axis": "along c", "isotope": "137Ba", "quadrupole_coupling_size_MHz": 41.5, "highest_NQR_line_MHz": 23.2}, "Ba3": {"Vzz_1e21_V_per_m2": -5.8, "asymmetry": 0.64, "Vzz_axis": "at right angles to c (towards a neighbouring Ge)", "isotope": "137Ba", "quadrupole_coupling_size_MHz": 33.1, "highest_NQR_line_MHz": 17.6}, "Ge1": {"Vzz_1e21_V_per_m2": -4.18, "asymmetry": 0.04, "isotope": "73Ge", "quadrupole_coupling_size_MHz": 19.8, "highest_NQR_line_MHz": 3.3}, "Ge2": {"Vzz_1e21_V_per_m2": -9.58, "asymmetry": 0.1, "isotope": "73Ge", "quadrupole_coupling_size_MHz": 45.4, "highest_NQR_line_MHz": 7.56}}}, "structure": {"cell": {"a": 8.642, "c": 12.122}, "sites": [["Ba", "4d", 0, 0.5, 0.25], ["Ba", "4e", 0, 0, 0.1698], ["Ba", "4f", 0.3385, 0.3385, 0], ["Ge", "8i", 0.0921, 0.698, 0], ["Ge", "8j", 0.1984, 0.1984, 0.3505]], "relaxed_in": "r²SCAN", "starting_structure": "a calculated one from the Materials Project"}, "ground_state": {"method": "r²SCAN", "program": "dft", "energy_above_hull_meV_per_atom": 0, "magnetic_order": "none"}, "notes_on_the_results": {"notes": ["Where the asymmetry is near 1, Vzz's sign and axis say little.", "The remaining notes are on the crystal's structure and ground state.", "In r²SCAN, a gap as narrow as this crystal's is often half the real one, or less."]}, "run_times": {"this_property": ["r²SCAN single point with electric field gradients (28 atoms, 75 k-points): 15 s on 16 vCPUs (AMD EPYC)."]}}